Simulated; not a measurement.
{"formula": "TlHSO4", "space_group": "P2_1/m", "property": "Bader charges", "method": {"name": "r²SCAN, with Bader's analysis of the density", "program": "our DFT code", "known_error": "In our tests on over 100 crystals, our DFT code's and VASP's mean charges of an element differed by 0.01 e in the median, and by about 0.3 e at most, in perchlorates, where our DFT code's match a calculation with all the electrons."}, "notes": ["A Bader charge is not an oxidation state: in a salt it's usually smaller, and in an alloy it also counts how the atoms share the space.", "Our own script averages the atoms' charges, and gives any maximum of the density on a bond between two like atoms of a non-metal or metalloid to those atoms.", "The values leave out spin–orbit coupling.", "The remaining notes are on the crystal's structure and ground state.", "The gap in r²SCAN is typically 20 to 30% too narrow, by our tests.", "With spin–orbit coupling a gap in r²SCAN is usually too narrow, so it needn't be nearer the real one than the gap without."], "structure": {"cell": {"a": 5.257, "b": 5.668, "c": 6.846, "beta": 101.34}, "sites": [["Tl", "2e", 0.4928, 0.25, 0.7085], ["H", "2a", 0, 0, 0], ["S", "2e", 0.9699, 0.25, 0.2576], ["O", "2e", 0.2532, 0.25, 0.3059], ["O", "2e", 0.842, 0.25, 0.4257], ["O", "4f", 0.1214, 0.5355, 0.8715]], "relaxed_in": "r²SCAN", "starting_structure": "a calculated one, made by putting other elements into a structure from the Materials Project or the Crystallography Open Database and relaxing it with the learned potential PET-OMat"}, "values": {"mean_charges_e": {"Tl": 0.89, "H": 0.66, "S": 4.05, "O": -1.4}, "mean_basin_volumes_Å3": {"Tl": 30.0, "H": 1.1, "S": 3.6, "O": 16.3}}, "ground_state": {"method": "r²SCAN", "program": "our DFT code", "energy_above_hull_meV_per_atom": 12, "magnetic_order": "none"}, "notes_on_the_results": {"notes": ["The remaining notes are on the crystal's structure and ground state.", "The crystal lies 12 meV per atom above another structure of this formula, one built by analogy with a form of CsHSO₄, in space group P2_1/c."]}, "run_times": {"this_property": ["Our DFT code, r²SCAN single point with Bader charges (14 atoms, 200 k-points): 36 s on 4 vCPUs (Intel Xeon)."]}}